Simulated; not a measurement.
{"formula": "VRh6Zn5", "space_group": "Cmmm", "property": "plasma frequency and Fermi velocity", "method": {"name": "r²SCAN", "program": "The DFT code and BoltzTraP2 26.3.1", "known_error": "In our tests on 28 metals, its plasma frequencies missed the measured ones by 13% in the median and were mostly too high, most of all in the magnets Fe and FeSn, at 1.7 and 2.6 times the measured."}, "notes": ["BoltzTraP2 interpolated the bands from 605 irreducible k-points. The sums over the Fermi surface are at 300 K, without spin–orbit coupling. The plasma frequency is Drude's, unscreened. All electrons are taken to have one mean free path λ, which isn't calculated. Correlations that make electrons heavier are left out."], "structure": {"cell": {"a": 4.22, "b": 12.624, "c": 5.985}, "sites": [["V", "2a", 0, 0, 0], ["Rh", "4l", 0, 0.5, 0.2452], ["Rh", "8n", 0, 0.1633, 0.2477], ["Zn", "2d", 0, 0, 0.5], ["Zn", "4i", 0, 0.3315, 0], ["Zn", "4j", 0, 0.3327, 0.5]], "relaxed_in": "r²SCAN", "starting_structure": "a calculated one from the Alexandria database"}, "values": {"plasma_frequency_eV": 3.87, "rms_fermi_velocity_1e5_m_per_s": 4.14, "resistivity_times_mean_free_path_1e-16_ohm_m2": 15.4, "lowest_plasma_frequency_eV": 3.44, "highest_plasma_frequency_eV": 4.6, "resistivity_times_mean_free_path_along_best_axis_1e-16_ohm_m2": 11.2, "resistivity_times_mean_free_path_along_worst_axis_1e-16_ohm_m2": 20.3}, "ground_state": {"method": "r²SCAN", "program": "dft", "energy_above_hull_meV_per_atom": 0, "magnetic_order": "none"}, "notes_on_the_results": {"notes": ["The plasma frequency is 4.60 eV along a, 3.47 along c and 3.44 along b, with a root mean square of 3.87. On their own k-mesh, these sums have 0.45 states per eV and atom at the Fermi level.", "The resistivity times λ is 11.2 × 10⁻¹⁶ Ω m² along a, 17.9 along b and 20.3 along c, with a harmonic mean of 15.4."]}, "run_times": {"this_property": ["r²SCAN single point with band energies, 5 runs (12 atoms, 320 k-points): from 11 s (bands at 99 k-points) to 22 s (bands at 320 k-points) on 16 vCPUs (AMD EPYC), summing to 89 s.", "BoltzTraP2, band interpolation and Boltzmann transport, 3 runs (12 atoms, 6 bands): from 3 s (99 irreducible k-points) to 5 s (605 irreducible k-points) on 4 vCPUs (AMD EPYC), summing to 13 s.", "Together these used 25 vCPU-minutes."]}}